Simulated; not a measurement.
{"formula": "NiRe2O8", "space_group": "C2/m", "property": "Raman spectrum", "method": {"name": "harmonic modes at Γ, from force constants by displacements in r²SCAN+U+rVV10, and Raman tensors by perturbation theory in PBEsol, with Placzek's formula for a powder's areas at 532 nm and 300 K, off resonance", "program": "The DFT code, with our own scripts for the modes, their symmetries and their areas", "known_error": "In our tests on 11 magnets with a gap, ten of them with a U, half of 62 measured Raman lines were met within 1.2%, and nine in ten within 3.8%."}, "notes": ["Strongest means of largest area. Widths aren't calculated, and a narrow line may stand taller.", "At third order the DFT code takes a magnet only in a GGA without a U, whose gap is usually far too narrow, and the response may then be several times too large. So the lines' areas, the permittivity and any longitudinal frequency are unsettled, and nothing that rests on them counts as a value.", "Only a few kinds of bond are examined in naming a mode's motion, so it may also stretch others.", "The magnetic order has less symmetry than the atoms, and the modes are averaged over its domains, so any splitting that it causes is left out.", "Scattering by magnons is left out.", "The values leave out spin–orbit coupling.", "The remaining notes are on the crystal's structure and ground state.", "In our tests on oxides of divalent Mn or Ni, the gap in r²SCAN with a U was mostly too narrow, by up to 1.8 eV.", "r²SCAN+U+rVV10 can choose the wrong magnetic order, or give one to a crystal that really has none."], "caution": "Some of these results are doubtful; see the notes after them.", "structure": {"cell": {"a": 9.624, "b": 5.747, "c": 5.658, "beta": 91.65}, "sites": [["Ni", "2a", 0, 0, 0], ["Re", "4i", 0.3277, 0, 0.294], ["O", "4i", 0.1483, 0, 0.2579], ["O", "4i", 0.3623, 0, 0.5924], ["O", "8j", 0.1069, 0.2506, 0.8335]], "relaxed_in": "r²SCAN+U+rVV10 (U = 2.4 eV on Ni)", "starting_structure": "a calculated one from the Materials Project"}, "values": {"lines_allowed_by_symmetry": 15, "strongest_line_cm-1": null, "strongest_line_percent_of_area": null, "strongest_line_efficiency_1e-9_per_cm_per_sr": null, "total_efficiency_1e-9_per_cm_per_sr": null, "lines": [{"frequency_cm-1": 35, "symmetry": "Bg", "area_percent_of_strongest": null, "kinetic_energy_and_motion": "O 77%, Re 23%; turns ReO₄ groups"}, {"frequency_cm-1": 67, "symmetry": "Ag", "area_percent_of_strongest": null, "kinetic_energy_and_motion": "Re 70%, O 30%; shifts ReO₄ groups"}, {"frequency_cm-1": 97, "symmetry": "Bg", "area_percent_of_strongest": null, "kinetic_energy_and_motion": "O 83%, Re 17%; turns ReO₄ groups"}, {"frequency_cm-1": 119, "symmetry": "Ag", "area_percent_of_strongest": null, "kinetic_energy_and_motion": "Re 78%, O 22%; shifts ReO₄ groups"}, {"frequency_cm-1": 136, "symmetry": "Bg", "area_percent_of_strongest": null, "kinetic_energy_and_motion": "O 62%, Re 38%"}, {"frequency_cm-1": 163, "symmetry": "Ag", "area_percent_of_strongest": null, "kinetic_energy_and_motion": "O 84%, Re 16%; turns ReO₄ groups"}, {"frequency_cm-1": 331, "symmetry": "Bg", "area_percent_of_strongest": null, "kinetic_energy_and_motion": "O 94%; bends ReO₄ groups"}, {"frequency_cm-1": 336, "symmetry": "Ag", "area_percent_of_strongest": null, "kinetic_energy_and_motion": "O 96%; bends ReO₄ groups"}, {"frequency_cm-1": 353, "symmetry": "Bg", "area_percent_of_strongest": null, "kinetic_energy_and_motion": "O 94%; bends ReO₄ groups"}, {"frequency_cm-1": 357, "symmetry": "Ag", "area_percent_of_strongest": null, "kinetic_energy_and_motion": "O 95%; bends ReO₄ groups"}, {"frequency_cm-1": 393, "symmetry": "Ag", "area_percent_of_strongest": null, "kinetic_energy_and_motion": "O 95%; bends ReO₄ groups"}, {"frequency_cm-1": 916, "symmetry": "Ag", "area_percent_of_strongest": null, "kinetic_energy_and_motion": "O 89%; stretches Re–O antisymmetrically"}, {"frequency_cm-1": 933, "symmetry": "Bg", "area_percent_of_strongest": null, "kinetic_energy_and_motion": "O 89%; stretches Re–O antisymmetrically"}, {"frequency_cm-1": 964, "symmetry": "Ag", "area_percent_of_strongest": null, "kinetic_energy_and_motion": "O 89%; stretches Re–O antisymmetrically"}, {"frequency_cm-1": 1040, "symmetry": "Ag", "area_percent_of_strongest": null, "kinetic_energy_and_motion": "O 100%; stretches Re–O symmetrically"}], "optical_modes_by_where_symmetry_allows_them": {"Raman": "9Ag + 6Bg", "infrared": "6Au + 9Bu"}, "mean_electronic_permittivity_in_PBEsol": null}, "ground_state": {"method": "r²SCAN+U+rVV10", "program": "dft", "energy_above_hull_meV_per_atom": 0, "magnetic_order": "ferromagnetic", "kind_of_order_is_decided_in_this_method": false}, "notes_on_the_results": {"notes": ["Its lines under 50 cm⁻¹ aren't counted among the strongest, in the shares or in the efficiencies. They lie close to the laser's own line, and their areas go nearly as the inverse square of an unsure frequency. As calculated, and in percent of the strongest line above 50 cm⁻¹, the area is 2 at 35 cm⁻¹.", "By the unsettled areas, the line of largest area above 50 cm⁻¹, at 1040 cm⁻¹ and of symmetry Ag, has an efficiency of 2059 × 10⁻⁹ per cm and steradian, and 57% of the area of all the lines above 50 cm⁻¹. Together, they have 3617 × 10⁻⁹ per cm and steradian.", "In the vibration at 1040 cm⁻¹, with the largest move of an atom taken as 0.1 Å, the first-order changes of length include +0.05 to +0.10 Å for Re–O (1.71 to 1.73 Å long, and changing most at 1.73) and −0.10 to −0.07 Å for Ni–O (2.01 to 2.02 Å long).", "For the three strongest lines above 50 cm⁻¹ by the unsettled areas, the sites with at least 15% of the kinetic energy are: O3 (67%) and O1 (22%) in the Ag line at 1040 cm⁻¹; O3 (89%) in the Bg line at 933 cm⁻¹; O1 (69%) and O3 (19%) in the Ag line at 916 cm⁻¹. An element's sites are numbered in the structure's order.", "With a least direct gap of only 1.36 eV in PBEsol, the Raman strengths are rough, and in our test a gap of 1.2 eV gave ZnO the wrong strongest line. They grow fast as a gap narrows, so any error in the gap shows in them, and a laser of 2.33 eV that is near the real gap, or above it, gives other strengths, by resonance.", "In its harmonic spectrum, by frozen waves, a mode at Γ or on the zone's boundary is too soft, beside the calculation's noise, to be sure of its frequency or that it's real.", "The remaining notes are on the crystal's structure and ground state.", "The crystal's relaxation began in space group P-3 with 11 atoms in the primitive cell, and didn't keep that symmetry.", "The magnetic order is undecided, since an order that lay near or below parallel spins in rougher runs has no final run on this structure."]}, "run_times": {"this_property": ["r²SCAN+U+rVV10 finite-difference Γ-point phonons with their ground state (11 atoms, 4×4×4 k-mesh, spin-polarised): 3.4 min on 16 vCPUs (Intel Xeon).", "PBEsol single point (11 atoms, 4×4×4 k-mesh, spin-polarised): 12 s on 4 vCPUs (Intel Xeon).", "PBEsol single point, 3 runs (spin-polarised): from 15 s (11 atoms, 280 k-points) to 76 s (44 atoms, 84 k-points) on 16 vCPUs (Intel Xeon), summing to 1.9 min.", "PBEsol DFPT Raman tensors and χ⁽²⁾ with their ground state (11 atoms, 4×4×4 k-mesh, 4×4×4 k-mesh for the field's response in a reduced basis, spin-polarised): 6.7 min on 16 vCPUs (Intel Xeon).", "PBEsol single point with band energies, 2 runs (11 atoms, 280 k-points, spin-polarised): 22 s (bands at 67 k-points) and 27 s (bands at 206 k-points) on 16 vCPUs (Intel Xeon).", "Together these used 3.4 vCPU-hours."]}}